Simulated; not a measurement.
{"formula": "LaAlO3", "space_group": "P-1", "property": "band gap", "method": {"name": "HSE06, without phonons or spin–orbit coupling, but for the values that name the coupling", "program": "dft"}, "values": {"band_gap_eV": 6.02, "gap_type": "direct", "valence_top_at": "Γ", "conduction_bottom_at": "Γ", "least_direct_gap_eV": 6.02, "band_gap_with_spin_orbit_eV": 6.02}, "measured": ["Measured on LaAlO3 (perovskite): band gap 5.6 eV (d-state bandgap).", "Measured on LaAlO3 (perovskite, R-3c): band gap 5.6 eV.", "Measured on LaAlO3 (R-3c): band gap 5.6 eV (single crystal, optical measurement)."], "structure": {"cell": {"a": 6.776, "b": 7.866, "c": 8.026, "alpha": 102.93, "beta": 92.7, "gamma": 93.4}, "sites": [["La", "2i", 0.0789, 0.2505, 0.0258], ["La", "2i", 0.2774, 0.4045, 0.6117], ["La", "2i", 0.3714, 0.9184, 0.6871], ["Al", "2i", 0.1485, 0.9782, 0.2963], ["Al", "2i", 0.1866, 0.6044, 0.3015], ["Al", "2i", 0.4132, 0.7229, 0.0353], ["O", "2i", 0.041, 0.4193, 0.313], ["O", "2i", 0.0404, 0.7831, 0.3356], ["O", "2i", 0.0478, 0.9471, 0.8097], ["O", "2i", 0.2253, 0.5731, 0.0791], ["O", "2i", 0.3083, 0.0918, 0.4631], ["O", "2i", 0.309, 0.926, 0.1225], ["O", "2i", 0.3576, 0.2496, 0.8484], ["O", "2i", 0.3803, 0.6397, 0.4555], ["O", "2i", 0.4307, 0.682, 0.8158]], "relaxed_in": "r²SCAN", "starting_structure": "a calculated one from the Alexandria database"}, "ground_state": {"method": "r²SCAN", "program": "dft", "energy_above_hull_meV_per_atom": 122, "band_gap_eV": 4.94, "magnetic_order": "none"}, "notes_on_the_results": {"notes": ["Spin–orbit coupling doesn't change the gap in r²SCAN on this structure, and so is taken not to change HSE06's.", "The remaining notes are on the crystal's structure and ground state.", "The crystal lies 122 meV per atom above another structure of this formula, a measured one (COD 1521190) in space group R-3c."], "on_the_method": {"known_error": "In our tests on 19 crystals other than halides to which it gave over 6 eV, HSE06 missed the measured gap, mostly an edge of absorption, by 0.65 eV on average, and was usually too narrow."}}, "run_times": {"this_property": ["HSE06 single point with band energies (30 atoms, 18 k-points, bands at 6 k-points): 36 s on 16 vCPUs (Intel Xeon).", "r²SCAN+SOC single point with band energies (30 atoms, 24 k-points, with a search for the band edges over many further k-points): 56 s on 16 vCPUs (Intel Xeon).", "Together these used 25 vCPU-minutes.", "Of these, the runs added for a study of the band edges with spin–orbit coupling (methods run: r²SCAN+SOC) used 15 vCPU-minutes.", "A calculation may also rest on runs that weren't added for it."]}}